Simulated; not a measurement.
{"material": "amorphous ZnSnO₃", "defect": "Ti in place of Sn", "method": "These results are calculated by density functional theory, in the hybrid HSE06 unless a key names another functional. The film is modelled by 6 periodic cells, with no surface, which were chosen from 8 for a low energy and a wide gap. First the learned potential PET-MAD-S 1.6 quenched them from the melt at about 60 K/ps, with springs to keep hot anions from pairing. r²SCAN then aged each by keeping whichever of over 100 local disturbances lowered it, and r²SCAN+rVV10 relaxed it to zero stress. Plain r²SCAN then relaxed its atoms once more. Each site is a random Sn atom of a cell. The film only relaxes about the defect, and isn't melted or annealed with it, so an impurity that was there during growth may be bonded otherwise. Our plane-wave PAW DFT code relaxed each charge at fixed volume and spin, first in r²SCAN (500 eV) from distorted starts and from the neighbouring charges' structures, and then in HSE06 (450 eV) from the best of those, at the k-point (¼, ¼, ¼), with Γ too for the band edges. Spin–orbit coupling and zero-point motion are left out. Charged cells have Kumagai and Oba's correction, and vertical levels that of Gake et al., both in our own code, with the film's dielectric constants from perturbation theory in r²SCAN, at Γ in one to three of its cells.", "known_error": "In our tests, mostly on vacancies, H and main-group guests in oxides and nitrides, a site's thermodynamic level in HSE06 moved by 0.05 eV in VASP at the same structures (root mean square), by 0.2 in a cell four times as large, and by 0.2 with 60% more starts, which moved a mean of six sites by 0.1. Most hardly moved, and a few by 1 eV or more. Those starts moved HSE06's vertical levels by 0.4 eV, and formation energies in both HSE06 and r²SCAN by 0.2, apart from two sites in Si₃N₄. Where we compared them, HSE06's gaps of such cells lay from about 1.5 eV under measured ones (SiO₂ and AlN) to about 1 over (Nb₂O₅), so whether a level near an edge is in a real film's gap isn't settled.", "check_against_measurements": "In HSE06, eleven vertical levels in amorphous oxides were 0.9 eV from measured absorption, photoemission and detrapping energies (root mean square), which misses our bar of 0.6, though an absorption also has the attraction that these leave out. The error in a change was 1.2 eV, against 2.1 for predicting none. HSE06's thermodynamic levels in two silicate glasses failed against redox potentials in melts: under 80% of pairs were in order, and changes were worse than predicting none. A melt compensates each charge and these cells don't, and the errors follow the defect's charge, by about 1 eV for each unit.", "definitions": "A level is the Fermi level at which two relaxed charges are equal in energy, whatever barrier lies between them. A vertical level keeps the atoms of its first charge, and has no attraction between electron and hole. Each method's edges are its own highest filled and lowest empty levels of the same cell with nothing added. They can be tail states, and they and the film's own traps can lie on the miscoordinated atoms that a fast quench leaves. U is the level at which a charge gains an electron less that at which it loses one. It is given only at sites where every carrier is on or beside the defect, and the spin on the Ti changes in both steps with no bond between anions made or broken, so its mean needn't be the difference of the mean levels. A carrier counts as spread if under about half of it lies in a sphere of 15 atoms' volume. So small a cell can't hold a shallow, hydrogen-like state. A state with no unpaired electron is spin-restricted. Each method has its own state of each charge, which is the lowest that it found, except that one with a spread carrier has to be 0.7 eV lower to count, and one with a carrier trapped elsewhere 0.5 eV. Charges that weren't tried can be lower, as the film itself can trap further carriers. A bond is any contact within 0.45 Å of the covalent radii's sum that no third atom bridges at over 80°. Formation energies have the Fermi level at the method's own valence edge, and exchange atoms with ω-Ti and grey Sn. They leave out what the glass itself gained, where undoing the defect shows a gain. If the Ti held all the change, its formal valence would be the charge plus 4. An atom's spin or share is that in its Voronoi cell.", "charges_tried": ["+1", "0", "−1", "−2"], "site": "4 of 6", "place_angstrom": [2.56, 10.3, 7.49], "bonds_of_the_Sn_that_was_there_in_r2scan": "O at 2.03, O at 2.03, O at 2.05, O at 2.06, O at 2.07, O at 2.34 Å", "the_host_cells_atoms_by_number_of_bonds_in_r2scan": {"O": {"2": 1, "3": 41, "4": 21}, "Sn": {"5": 6, "6": 15}, "Zn": {"3": 2, "4": 13, "5": 5, "6": 1}}, "structure_before_relaxing_made_from_the_r2scan_host": {"lattice_angstrom": [[10.878, 0.006, -0.156], [0.005, 10.866, -0.196], [-0.155, -0.196, 11.021]], "positions_angstrom": {"O1": [0.79, 6.66, 10.83], "O2": [1.73, 5.79, 3.19], "O3": [7.21, 0.14, 10.57], "O4": [5.81, 7.88, 1.13], "O5": [3.27, 4.72, 0.95], "O6": [8.1, 3.41, 1.06], "O7": [7.41, 4.2, 3.84], "O8": [0.83, 9.95, 6.44], "O9": [6.06, 5.36, 0.5], "O10": [10.7, 8.04, 2.7], "O11": [5.82, 1.5, 4.81], "O12": [10.4, 9.46, -0.04], "O13": [7.5, 3.48, 9.47], "O14": [6.75, 4.44, 6.76], "O15": [9.87, 5.52, 4.72], "O16": [2.96, 7.8, 2.01], "O17": [8.99, 9.56, 7.73], "O18": [9.81, 4.6, 7.81], "O19": [7.84, 8.43, 10.53], "O20": [10.19, 10.76, 4.23], "O21": [3.3, 8.38, 7.54], "O22": [1.54, 9.89, 9.2], "O23": [3.86, 0.44, 8.86], "O24": [8.97, 5.85, 9.97], "O25": [3.76, -0.02, 6.11], "O26": [9.73, 0.83, 9.32], "O27": [2.49, 2.2, 0.4], "O28": [3.95, 6.12, 5.53], "O29": [7.35, 7.23, 4.54], "O30": [10.14, 4.3, 2.32], "O31": [4.91, 6.12, 2.88], "O32": [1.84, 1.92, 5.36], "O33": [6.5, 1.12, 7.86], "O34": [8.63, 6.58, 1.6], "O35": [1.5, 3.01, 2.9], "O36": [5.41, 2.82, 1.73], "O37": [4.01, 3.56, 3.97], "O38": [3.8, 2.98, 6.84], "O39": [7.75, 9.29, 2.17], "O40": [5.23, 10.65, 1.62], "O41": [3.5, 1.09, 3.16], "O42": [1.72, 4.1, 8.83], "O43": [4.67, 3.0, 9.84], "O44": [4.52, 8.79, 3.88], "O45": [7.25, 10.03, 5.17], "O46": [1.22, 1.34, 7.93], "O47": [6.4, 6.35, 9.11], "O48": [6.02, 8.67, 7.16], "O49": [8.35, 6.66, 7.02], "O50": [9.0, 1.54, 6.76], "O51": [5.23, 9.17, 9.79], "O52": [10.28, 2.73, 4.35], "O53": [3.89, 5.8, 8.02], "O54": [3.52, 7.13, 10.26], "O55": [10.76, 1.19, 1.8], "O56": [1.66, 10.2, 3.4], "O57": [9.75, 8.15, 5.33], "O58": [1.45, 4.71, 5.99], "O59": [1.88, 7.72, 5.15], "O60": [2.55, 10.08, 0.68], "O61": [0.76, 6.72, 7.92], "O62": [7.9, 1.26, 2.95], "O63": [10.71, 3.93, 10.73], "Sn64": [6.34, 3.48, 0.01], "Sn65": [9.3, 4.96, 0.64], "Sn66": [7.91, 8.45, 6.25], "Sn67": [0.55, 4.47, 4.11], "Sn68": [7.85, 5.16, 8.32], "Sn69": [3.32, 6.93, 3.86], "Sn70": [8.88, 9.98, 9.74], "Sn71": [2.45, 6.61, 6.84], "Sn72": [6.51, 9.68, 0.46], "Sn73": [4.84, 7.52, 8.68], "Sn74": [3.37, 2.98, 2.11], "Sn75": [4.36, 6.45, 0.9], "Sn76": [10.35, 0.28, 7.44], "Sn77": [3.89, 1.79, 5.08], "Sn78": [1.74, 3.07, 7.1], "Sn79": [3.5, 9.91, 2.43], "Sn80": [8.72, 3.0, 3.04], "Sn81": [0.16, 5.34, 9.41], "Sn82": [0.42, 9.03, 4.6], "Sn83": [0.66, 1.23, 3.84], "Zn84": [7.7, 5.4, 5.32], "Zn85": [4.86, 2.05, 8.22], "Zn86": [1.83, 8.23, 10.15], "Zn87": [8.21, 1.94, 8.58], "Zn88": [8.4, 10.45, 3.55], "Zn89": [10.22, 6.28, 6.47], "Zn90": [2.9, 3.63, 10.24], "Zn91": [9.32, 8.44, 1.23], "Zn92": [9.17, 6.95, 3.56], "Zn93": [4.89, 4.78, 6.7], "Zn94": [0.6, 2.69, 0.96], "Zn95": [7.25, 1.08, 6.02], "Zn96": [5.64, 4.38, 3.31], "Zn97": [5.23, 9.6, 5.56], "Zn98": [7.25, 6.86, -0.06], "Zn99": [0.74, 10.53, 1.01], "Zn100": [2.76, 0.31, 10.47], "Zn101": [5.98, 1.25, 2.86], "Zn102": [1.1, 6.97, 1.72], "Zn103": [6.34, 7.88, 3.04], "Zn104": [5.85, 10.46, 8.57], "Ti105": [2.56, 10.3, 7.49]}}, "gap_in_hse06_ev": 2.5, "gap_in_r2scan_ev": 1.29, "levels": [{"charges": "+1/0", "above_valence_edge_in_hse06_ev": 0.52, "below_conduction_edge_in_hse06_ev": 1.98, "above_valence_edge_in_r2scan_ev": -0.15, "notes_on_hse06": ["Here the spin changes on the atoms beside the Ti, and hardly on the Ti itself."]}, {"charges": "0/−1", "above_valence_edge_in_hse06_ev": null, "below_conduction_edge_in_hse06_ev": null, "notes_on_hse06": ["Here there is no value, as a carrier is spread over the cell at charge −1."]}, {"charges": "−1/−2", "above_valence_edge_in_hse06_ev": null, "below_conduction_edge_in_hse06_ev": null, "notes_on_hse06": ["Here there is no value, as a carrier is spread over the cell at charge −1 and −2."]}], "vertical_levels": [{"from_charge": "+1", "to_charge": "0", "above_valence_edge_in_hse06_ev": 1.86, "below_conduction_edge_in_hse06_ev": 0.63}], "states_in_hse06": [{"charge": "+1", "unpaired_electrons": 1, "carriers": "on or beside the defect", "lowest_of_the_charges_tried_at_fermi_levels": "below 0.52 eV", "formation_energy_in_r2scan_ev": -4.14, "correction_included_in_hse06_ev": 0.06, "bonds_of_the_added_Ti": "O at 1.86, O at 1.87, O at 1.88, O at 1.93, O at 2.08, O at 2.56 Å", "atoms_with_most_spin": [{"atom": "O22", "spin": 0.8, "from_the_added_atom_angstrom": 2.1, "bonds": "Zn at 2.00, Ti at 2.08, Zn at 2.18 Å"}, {"atom": "O23", "spin": 0.13, "from_the_added_atom_angstrom": 1.9, "bonds": "Ti at 1.86, Zn at 1.90, Zn at 2.06 Å"}], "unpaired_electrons_tried_in_either_method": [1], "starts": {"HSE06": 3, "r²SCAN": 13}, "largest_force_ev_per_angstrom": 0.011, "relaxed_positions_of_atoms_that_moved_over_0.15_angstrom": {"O11": [5.74, 1.35, 4.81], "O23": [3.56, 0.31, 8.8], "O43": [4.63, 2.82, 9.91], "Zn85": [4.75, 1.9, 8.26], "Zn86": [1.88, 8.17, 10.32], "Zn99": [0.69, 10.43, 1.21], "Zn104": [6.04, 10.32, 8.49], "Ti105": [2.61, 10.18, 7.36]}}, {"charge": "0", "unpaired_electrons": 0, "lowest_of_the_charges_tried_at_fermi_levels": "above 0.52 eV", "formation_energy_in_r2scan_ev": -4.29, "bonds_of_the_added_Ti": "O at 1.84, O at 1.89, O at 1.91, O at 1.99, O at 2.07, O at 2.47 Å", "unpaired_electrons_tried_in_either_method": [0], "starts": {"HSE06": 1, "r²SCAN": 6}, "largest_force_ev_per_angstrom": 0.016, "relaxed_positions_of_atoms_that_moved_over_0.15_angstrom": {"O22": [1.62, 9.81, 9.08], "O23": [3.76, 0.35, 8.78], "Zn99": [0.72, 10.46, 1.16]}}, {"charge": "−1", "unpaired_electrons": 1, "carriers": "some spread over the cell", "bonds_of_the_added_Ti": "O at 1.84, O at 1.90, O at 1.91, O at 1.99, O at 2.06, O at 2.45 Å", "atoms_with_most_spin": [{"atom": "Sn78", "spin": 0.04, "from_the_added_atom_angstrom": 3.9, "bonds": "O at 1.97, O at 2.01, O at 2.02, O at 2.08, O at 2.10 Å"}], "unpaired_electrons_tried_in_either_method": [1], "starts": {"HSE06": 2, "r²SCAN": 7}, "largest_force_ev_per_angstrom": 0.025, "relaxed_positions_of_atoms_that_moved_over_0.15_angstrom": {"O22": [1.62, 9.81, 9.08], "O23": [3.77, 0.35, 8.78], "Zn99": [0.72, 10.46, 1.19]}}, {"charge": "−2", "unpaired_electrons": 0, "carriers": "some spread over the cell", "bonds_of_the_added_Ti": "O at 1.84, O at 1.90, O at 1.90, O at 1.98, O at 2.06, O at 2.42 Å", "other_minima": [{"uncorrected_energy_over_this_in_hse06_ev": 0.55, "unpaired_electrons": 2}], "unpaired_electrons_tried_in_either_method": [0, 2], "starts": {"HSE06": 4, "r²SCAN": 11}, "largest_force_ev_per_angstrom": 0.033, "relaxed_positions_of_atoms_that_moved_over_0.15_angstrom": {"O22": [1.61, 9.8, 9.07], "O23": [3.77, 0.34, 8.77], "Zn99": [0.72, 10.45, 1.2]}}]}